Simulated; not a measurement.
{"title": "Selective deposition: Mo(PhEt)₂ [bis(ethylbenzene)molybdenum] on a layer of the inhibitor AcOH [acetic acid] on amorphous Al₂O₃ with 7.2 OH per nm²", "layer": {"each_molecule_binds_by": "AcOH + OH* → C₂H₃O₂* + H₂O", "molecules_in_the_full_cell": 6, "molecules_per_nm2": 5.4, "note": "The layer is taken as given here, whether or not it would form and last at a process's temperature."}, "notation": "A star marks what is bound to the surface, and an inhibitor's group is written as its formula in square brackets.", "series": [{"series": "Selective deposition: Mo(PhEt)₂ [bis(ethylbenzene)molybdenum] on a layer of AcOH [acetic acid] on each surface", "what_changes": "the surface"}, {"series": "Selective deposition: each precursor on a layer of AcOH [acetic acid] on amorphous Al₂O₃ with 7.2 OH per nm²", "what_changes": "the precursor"}, {"series": "Selective deposition: Mo(PhEt)₂ [bis(ethylbenzene)molybdenum] on a layer of each inhibitor on amorphous Al₂O₃ with 7.2 OH per nm²", "what_changes": "the inhibitor"}], "method": {"slab": "The slab was cut from a glass that the learned potential PET-MAD-S 1.6 quenched from the melt, and that r²SCAN+rVV10 relaxed to zero stress. Its lower part is held, and carries three split water molecules. That potential placed the water, and annealed the slab, and r²SCAN+rVV10 then chose among several forms. Learned potentials proposed the layer's packing. For this record DFT relaxed all but the 52 held atoms of the slab's 141 (Al₃₆C₁₂H₂₆O₆₇), in a periodic cell of 10.36 by 10.70 Å at 90° (1.11 nm²) that is 32.5 Å high. Those atoms and that height are the full layer's.", "dft": "Plane-wave PAW DFT, with a cutoff of 540 eV (around which the plane waves fade out), the Γ point alone, Gaussian smearing of 0.01 eV and a dipole correction. Each gas is one molecule in a box, at the same cutoff. Structures were converged on r²SCAN+rVV10's own forces, to 0.05 eV/Å, or at worst 0.1, unless a doubt says otherwise, by our optimiser, in which a learned potential only chooses the next point. Each energy is then a single point with a search for lower electronic states, magnetic ones included. The values in HSE06-D3(BJ), optB88-vdW and rev-vdW-DF2 are such single points on r²SCAN+rVV10's structures, and not those methods' own minima or saddles.", "search": "The structures were proposed by the potential PET-MAD (PET-MAD-S 1.6, learned from r²SCAN without spin), with D3(BJ) added. For binding, the whole precursor was dropped on the layer from up to 30 starts, and the lowest were briefly annealed with the layer. A reaction's own start counts as bound too, unless the potential's way in to it has a hump that would hinder it. A lower start behind such a hump is noted, or listed as a reaction if it binds by over 1.8 eV. Each search's energies count from the lowest, in DFT, of a few forms of the layer alone, among them any lower one that it had itself made. These reactions were searched, unless a note says otherwise: the sort that is fastest on the clean face and up to two others, at the roomiest places that the layer leaves, and the likeliest of a few sorts of attack on the inhibitor. For each, the precursor was lowered into the layer from up to 30 starts, held with its bonds half made, and annealed. The lowest structures were climbed to saddles, or scanned along those bonds. Where the top was low, the precursor was also drawn back out by stages, to look for a higher point on its way in. DFT then converged the best path's top and its products, but didn't follow the path between them. A saddle has a negative curvature in DFT along the reacting bonds, and may have soft unstable motions besides. Where none was reached, the top is a structure that springs held, without the springs' energy, which can lie above or below the true saddle. Where the way in has a top too, the values are for the one whose free energy at 500 K is estimated to be higher, and each rate takes whichever is higher by its own method and temperature. A second learned potential also annealed some of the best structures, and its structure is used where DFT found that clearly lower. A lower pose or path, or another reaction altogether, may exist.", "states": "All of these are r²SCAN+rVV10's, unless a key names another method. An atom's number is its place in the cell, and a bonded neighbour is any atom within about 1.3 times the sum of the covalent radii, which at a saddle can be a mere contact. Energies count from the surface before the step, with any arriving gas far away. A slab's gap and edges are those of the whole thin slab at its k-points, surface states and underside included, so they aren't the material's own. The dipole is the whole cell's, and is positive where its positive end is on top. The room above a site is the mean distance to the inhibitors' nearest heavy atom from points 1.5, 3 and 4.5 Å above it, each counted up to 6 Å. Positions are those of the precursor and the atoms that hold it, with the vacuum along +z.", "rates": "Rates are by transition-state theory, from each named method's energies on r²SCAN+rVV10's structures, with a value for each temperature. The spread is the range of the methods' logarithms. rev-vdW-DF2 and optB88-vdW are close kin, so their agreement shows little. Gases are ideal, with their translation, rigid rotation, symmetry number and spin. Calculated vibrations are r²SCAN+rVV10's harmonic ones, of the whole molecule and of the surface's light atoms that it engages. A small imaginary one counts as real, and any under 50 cm⁻¹ is raised to that. Estimated vibrations come from a rule of ours, which turns a gas's rigid motions into soft vibrations and is fitted to calculated ones, so their prefactors are only typical ones. On 919 calculated states, most of them outside that fit, it misses the free energy's thermal part by 12% on average (about 13-fold in a rate at 280 °C), and by far more with bulky ligands, so it's shifted to match a like calculated state where there is one. For a bulky precursor that is bonded or reacting on an insulator's layer, that shift instead comes from fits of ours to how tightly its structure is held, made on about 4,000 calculated states. With each face left out in turn, they miss those states' thermal part by 5% on average (about threefold in a rate at 250 °C). They're less sure in the most crowded states, and at a top that is no saddle. Every site is taken to cover 0.2 nm², to match the calculated one, to ignore its neighbours and to trap each molecule that strikes it while it's empty. Desorption follows from that by detailed balance. “At once” marks a constant over kT/h, about 10¹³ s⁻¹, where this theory fails and no spread is given. A reaction's rate is how fast an unreacted site is converted for good, if that were its only reaction. A product can fall back until its by-product leaves, or until a further step uses it up, which is assumed to take a second. Only the time that a site spends unreacted is counted, so a rate can exceed that step's. The rate includes the wait for a molecule, so it can't exceed the collisions, and methods that all reach that limit may still differ on the barrier. Tunnelling, other conformers and a weakly bound molecule's free gliding are left out, so the spread isn't the whole error. These are single steps on an ideal face, and not rates of growth."}, "known_errors": ["This method's transition states missed our check against measurements: r²SCAN+rVV10 put 18 of 19, mostly of small molecules on silicon and metals, lower against the gas than experiments do, and was off by 0.38 eV on average (76% of their mean size, or 3.7 decades in a rate at 250 °C), and rev-vdW-DF2 by 0.30 eV (59%). A second check judged r²SCAN+rVV10's mean errors by pass marks that we fixed beforehand. Its measurements are mostly of small molecules, and its desorptions mostly of weakly bound ones, near 200 K. The 55 free-energy barriers to desorption from metals were 22% off, mostly too high, which passes, but is no better than guessing one value for all (rev-vdW-DF2 was 30% off, mostly too low, and misses). Without Au and Ag r²SCAN+rVV10's error is 32%, which would miss. The 31 on bare oxides and graphite were 18% off, which passes (rev-vdW-DF2 was 29% off, and misses). The 20 prefactors of desorption were 1.5 decades off, mostly too high, which only just passes, but is no better than guessing one value for all. The 16 free-energy barriers to a first reaction on metals were 26% off, mostly too low, which misses (rev-vdW-DF2 was 26% off, mostly too low, and misses). The 14 free-energy barriers to a layer's decomposition on metals were 51% off, mostly too high, which misses, and is no better than guessing one value for all (rev-vdW-DF2 was 50% off, and misses). The worst was four times too high, in a perfect layer that left its fragments no free site, and 3 more layers gave no value. The 10 chances that a precursor reacts at a collision were 4.2 decades off, too high in 8, which misses, and is no better than guessing one value for all (rev-vdW-DF2 was 4.0 decades off, too high in 8, and misses). About half of those references are our estimates from the dose that saturates a face, whereas the calculation is for its best site. The 12 chances that H₂ or CH₄ reacts at a collision with a metal were 1.6 decades off, too high in 12, which passes (rev-vdW-DF2 was 1.0 decades off, too high in 10, and passes). The 43 full layers' densities were 27% off, which misses. On metals the outcome was right for 42 of 43 molecules that react on heating, and 18 of 27 that leave whole, which misses. Another 5 of its slowest cases hadn't ended. No rate was checked for a precursor of Mo, Ru or Hf, on a native oxide, or for any precursor on a layer.", "The layer is one packing in a small periodic cell, on an ideal slab, and a missing molecule repeats in every cell. A real layer has a range of gaps, and boundaries and dirt, and can spread aside to make room. A co-reactant can also change it, as by hydrolysing a silane's remaining ligands. So these numbers don't say whether a real film grows. No barrier in a layer has been checked against a measurement.", "Forty cases on layers were searched again, from another seed and with twice the effort. In r²SCAN+rVV10, 76 bound states moved by 0.06 eV on average (5% of the binding), and three were lower by 0.2 to 0.9 eV. 126 reactions' tops moved by 0.15 eV (13% of their mean distance from the gas's level): 12 were lower by 0.2 to 1.3 eV, and 14 higher by 0.2 to 1.0. So the fastest rate at 250 °C moved over a hundredfold on 17 of 75 faces. Both searches share their potentials and their rules for sites, and can miss the same path.", "Outside the rates, energies are electronic ones, extrapolated to no smearing, with no zero-point, thermal or entropy terms and no spin–orbit coupling. They hold for this slab and coverage, and the slab's size wasn't varied for this case.", "These are calculated steps on ideal slabs, and no forecast of whether or where a film grows, even where the methods agree. A rule that we built on such steps called 22 of 50 published cases of selective deposition rightly (44%), where always saying “no selectivity” gets 25.", "The Al₂O₃ slab isn't in its lowest form. The values here count from the slab as it was prepared, unless they say otherwise."], "doubts": ["This is one patch of 1.1 nm² of one glass, whose sites differ from each other and from other patches'."], "on_the_full_layer": {"the_layer_alone": {"room_above_the_roomiest_site_Å": 2.9, "gap_eV": {"r²SCAN+rVV10": 4.34, "HSE06-D3(BJ)": 5.64}, "band_edges_from_the_vacuum_eV": {"r²SCAN+rVV10": {"highest_filled": -5.87, "lowest_empty": -1.53}, "HSE06-D3(BJ)": {"highest_filled": -6.76, "lowest_empty": -1.12}}, "dipole_e_Å": 0.2}, "binding": {"value": {"quantity": "adsorption energy of the whole precursor, which is negative where it binds", "eV": {"r²SCAN+rVV10": -0.8, "HSE06-D3(BJ)": -0.79, "optB88-vdW": -1.01, "rev-vdW-DF2": -0.67}, "agreement": "The slab's 4 methods with dispersion agree on the sign, and span 0.34 eV, or 42% of r²SCAN+rVV10's value."}, "held_by": "no bond or hydrogen bond, going by distances", "shortest_distances_Å": {"its H to an inhibitor's O": 2.3}, "height_of_its_Mo_above_the_undisturbed_layer's_highest_heavy_atom_Å": 2.8, "bader_charge_of_the_bound_molecule_e": 0.02, "notes_on_the_results": {"doubts": ["The search met a form of the layer that lies 0.28 eV below the one that it was given, and its energies count from that."]}}, "reactions": [{"sort": "addition of the face's O–H to its PhEt ligand and its Mo", "equation": "O–H* + Mo(PhEt)₂ → O–Mo(PhEt)(PhEt·H)*", "outcome": "DFT converged a saddle.", "doubts": ["Some of these results are doubtful; see the notes after them."], "values": [{"quantity": "energy of the saddle, from the layer and the gas apart", "eV": {"r²SCAN+rVV10": 4.03, "HSE06-D3(BJ)": 4.49, "optB88-vdW": 3.61, "rev-vdW-DF2": 4.14}, "agreement": "The slab's 4 methods with dispersion agree on the sign, and span 0.88 eV, or 22% of r²SCAN+rVV10's value."}, {"quantity": "barrier, from the bound precursor to the saddle", "eV": {"r²SCAN+rVV10": 4.83, "HSE06-D3(BJ)": 5.29, "optB88-vdW": 4.62, "rev-vdW-DF2": 4.8}, "agreement": "The slab's 4 methods with dispersion span 0.67 eV, or 14% of r²SCAN+rVV10's value."}, {"quantity": "that top less the same reaction's on the clean face, each from its own reactants apart, in its own cell and at its own best site, which needn't be the same one", "eV": {"r²SCAN+rVV10": 3.76, "HSE06-D3(BJ)": 4.14, "optB88-vdW": 3.58, "rev-vdW-DF2": 3.67}, "agreement": "The slab's 4 methods with dispersion agree on the sign, and span 0.56 eV, or 15% of r²SCAN+rVV10's value."}, {"quantity": "reaction energy with all the products on the surface, from the layer and the gas apart", "eV": {"r²SCAN+rVV10": 2.41, "HSE06-D3(BJ)": 2.69, "optB88-vdW": 1.98, "rev-vdW-DF2": 2.6}, "agreement": "The slab's 4 methods with dispersion agree on the sign, and span 0.71 eV, or 29% of r²SCAN+rVV10's value."}], "states": [{"state": "the reaction's top", "energy_eV": 4.03, "lengths_Å": {"H98–C149": 1.36, "Mo142–O71": 2.21, "O71–H98": 1.31, "Mo142–C149": 3.39}, "height_of_its_Mo_above_the_undisturbed_layer's_highest_heavy_atom_Å": 0.2, "other_changes_among_the_surface's_own_bonds": "O71–Al86 parted", "bonded_neighbours_Å": {"O71": "Al87 1.73, Mo142 2.21", "H98": "C149 1.36", "Mo142": "8 C at 2.17 to 2.40, O71 2.21, O117 2.25", "C149": "H159 1.09, H98 1.36, C148 1.43, C150 1.46"}, "bader_charges_e": {"O71": -1.44, "H98": 0.37, "Mo142": 1.42, "C149": -0.15}, "gap_eV": {"r²SCAN+rVV10": 0.58, "HSE06-D3(BJ)": 1.19}, "dipole_e_Å": -0.63}, {"state": "the products on the surface", "energy_eV": 2.41, "lengths_Å": {"H98–C149": 1.1, "Mo142–O71": 1.96, "O71–H98": 4.24, "Mo142–C149": 3.28}, "height_of_its_Mo_above_the_undisturbed_layer's_highest_heavy_atom_Å": -0.1, "other_changes_among_the_surface's_own_bonds": "O71–Al86 parted", "bonded_neighbours_Å": {"O71": "Al87 1.70, Mo142 1.96", "H98": "C149 1.10", "Mo142": "O71 1.96, O117 2.19, H126 2.06, C147 2.14, C148 2.18, C166 2.26, C167 2.31, C146 2.35, C121 2.60", "C149": "H98 1.10, H159 1.10, C150 1.50, C148 1.52"}, "bader_charges_e": {"O71": -1.44, "H98": -0.03, "Mo142": 1.64, "C149": 0.06}, "gap_eV": {"r²SCAN+rVV10": 1.23, "HSE06-D3(BJ)": 1.92}, "dipole_e_Å": -0.68}], "notes_on_the_results": {"doubts": ["Its saddle wasn't followed down to the reactants and the products.", "The search met a form of the layer that lies 0.28 eV below the one that it was given, and its energies count from that.", "The search moved inhibitors by up to 2.6 Å across the face, and the energies include that. No barrier to those moves was calculated, so the layer may block more than this shows."]}}, {"sort": "an attack at a lone pair of the inhibitor's O", "equation": "[C₂H₃O₂]* + Mo(PhEt)₂ → [C₂H₃O₂]Mo(PhEt)* + PhEt", "outcome": "DFT converged a saddle. On the way in between the inhibitors, the potential found no hump that lay above both its own top of the reaction and a level 1.1 eV under the gas.", "doubts": ["Some of these results are doubtful; see the notes after them."], "values": [{"quantity": "energy of the saddle, from the layer and the gas apart", "eV": {"r²SCAN+rVV10": 0.63, "HSE06-D3(BJ)": 0.78, "optB88-vdW": 0.36, "rev-vdW-DF2": 0.79}, "agreement": "The slab's 4 methods with dispersion agree on the sign, and span 0.43 eV, or 68% of r²SCAN+rVV10's value."}, {"quantity": "barrier, from the bound precursor to the saddle", "eV": {"r²SCAN+rVV10": 1.42, "HSE06-D3(BJ)": 1.57, "optB88-vdW": 1.37, "rev-vdW-DF2": 1.46}, "agreement": "The slab's 4 methods with dispersion span 0.20 eV, or 14% of r²SCAN+rVV10's value."}, {"quantity": "reaction energy with its last product in the gas, from the layer and the gas apart", "eV": {"r²SCAN+rVV10": 0.98, "HSE06-D3(BJ)": 1.19, "optB88-vdW": 0.79, "rev-vdW-DF2": 1.11}, "agreement": "The slab's 4 methods with dispersion agree on the sign, and span 0.40 eV, or 41% of r²SCAN+rVV10's value."}], "states": [{"state": "the reaction's top", "energy_eV": 0.63, "lengths_Å": {"Mo142–O103": 2.68, "Mo142–C145": 2.31, "Mo142–C146": 2.43, "Mo142–C147": 2.94, "Mo142–C148": 2.91, "Mo142–C149": 2.37, "Mo142–C150": 2.26}, "height_of_its_Mo_above_the_undisturbed_layer's_highest_heavy_atom_Å": 1.6, "bonded_neighbours_Å": {"O103": "C101 1.22", "Mo142": "10 C at 2.19 to 2.43", "C145": "C150 1.41, C146 1.42, C144 1.50, Mo142 2.31", "C146": "H156 1.09, C145 1.42, C147 1.44, Mo142 2.43", "C147": "H157 1.08, C148 1.37, C146 1.44", "C148": "H158 1.08, C147 1.37, C149 1.43", "C149": "H159 1.08, C150 1.42, C148 1.43, Mo142 2.37", "C150": "H160 1.09, C145 1.41, C149 1.42, Mo142 2.26"}, "bader_charges_e": {"O103": -1.26, "Mo142": 1.16, "C145": -0.09, "C146": -0.14, "C147": -0.03, "C148": -0.04, "C149": -0.14, "C150": -0.12}, "gap_eV": {"r²SCAN+rVV10": 1.04, "HSE06-D3(BJ)": 1.79}, "dipole_e_Å": -0.09}, {"state": "the surface without what leaves", "energy_eV": 0.98, "lengths_Å": {"Mo142–O103": 1.94}, "height_of_its_Mo_above_the_undisturbed_layer's_highest_heavy_atom_Å": -0.2, "bonded_neighbours_Å": {"O103": "C101 1.36, Mo142 1.94", "Mo142": "O103 1.94, C167 2.15, C101 2.15, C166 2.17, C163 2.20, C168 2.21, C164 2.24, C165 2.31"}, "bader_charges_e": {"O103": -1.14, "Mo142": 1.28}, "gap_eV": {"r²SCAN+rVV10": 2.11, "HSE06-D3(BJ)": 2.76}, "dipole_e_Å": 0.11}], "positions_Å": {"the reaction's top": "C101 11.91 2.34 17.82; O103 12.81 2.90 18.43; Mo142 12.16 4.03 20.78; C143 15.25 4.11 24.37; C144 14.39 4.71 23.26; C145 13.66 3.64 22.49; C146 14.26 2.97 21.40; C147 13.86 1.64 21.01; C148 12.62 1.22 21.38; C149 11.80 2.11 22.14; C150 12.38 3.19 22.87; H151 14.63 3.56 25.08; H152 15.99 3.42 23.97; H153 15.77 4.90 24.92; H154 15.03 5.27 22.56; H155 13.67 5.42 23.68; H156 15.21 3.35 21.05; H157 14.52 1.04 20.40; H158 12.23 0.25 21.09; H159 10.78 1.82 22.38; H160 11.86 3.66 23.70; C161 8.15 5.82 22.37; C162 9.18 4.70 22.24; C163 10.30 5.07 21.31; C164 11.38 5.88 21.75; C165 12.48 6.19 20.90; C166 12.41 5.86 19.51; C167 11.24 5.23 19.03; C168 10.22 4.77 19.91; H169 7.74 6.09 21.39; H170 7.32 5.52 23.02; H171 8.60 6.72 22.79; H172 8.70 3.79 21.86; H173 9.58 4.46 23.22; H174 11.47 6.09 22.82; H175 13.33 6.73 21.29; H176 13.18 6.16 18.81; H177 11.20 4.92 17.99; H178 9.38 4.21 19.52"}, "notes_on_the_results": {"doubts": ["Its saddle wasn't followed down to the reactants and the products.", "In the learned potential its products didn't keep the equation's bonds while they lay together on the surface, so only their energy apart is given.", "The search met a form of the layer that lies 0.28 eV below the one that it was given, and its energies count from that."]}}], "not_searched": ["The clean face's reaction Mo(PhEt)₂ → Mo(PhEt)* + PhEt wasn't searched here."], "rates": {"celsius": [150, 250, 350], "gas_pressure_Pa": 10, "log10_collisions_with_a_site_per_second": [4.2, 4.1, 4.1], "the_whole_molecule": {"vibrations": "estimated", "entropy_of_adsorption_J_per_mol_K_at_250_C_and_1_bar": -202, "desorption": {"log10_prefactor_per_second_at_250_C": 18.4, "arrhenius_activation_energy_eV_at_250_C": {"r²SCAN+rVV10": 0.68, "optB88-vdW": 0.9, "HSE06-D3(BJ)": 0.68}, "log10_rate_constant_per_second": {"r²SCAN+rVV10": [10.3, 11.8, 12.9], "rev-vdW-DF2": [11.8, "at once", "at once"], "optB88-vdW": [7.7, 9.8, 11.2], "HSE06-D3(BJ)": [10.4, 11.9, 13.0], "spread": [4.1, null, null]}}, "log10_share_of_sites_taken_if_it_did_not_react": {"r²SCAN+rVV10": [-6.1, -7.7, -8.8], "rev-vdW-DF2": [-7.7, -9.0, -9.9], "optB88-vdW": [-3.6, -5.7, -7.1], "HSE06-D3(BJ)": [-6.2, -7.8, -8.9], "spread": [4.1, 3.3, 2.8]}}, "reactions": [{"equation": "O–H* + Mo(PhEt)₂ → O–Mo(PhEt)(PhEt·H)*", "vibrations": "estimated", "over_its_transition_state_from_the_bound_molecule": {"log10_prefactor_per_second_at_250_C": 10.8, "log10_rate_constant_per_second": {"r²SCAN+rVV10": [-45.7, -34.9, -27.6], "rev-vdW-DF2": [-45.4, -34.7, -27.4], "optB88-vdW": [-43.2, -32.9, -25.9], "HSE06-D3(BJ)": [-51.1, -39.3, -31.3], "spread": [7.9, 6.4, 5.4]}}, "log10_rate_per_site_per_second_if_it_were_the_only_reaction": {"r²SCAN+rVV10": [-51.8, -42.6, -36.6], "rev-vdW-DF2": [-53.1, -43.7, -37.9], "optB88-vdW": [-46.8, -38.6, -33.2], "HSE06-D3(BJ)": [-57.3, -47.1, -40.1], "spread": [10.5, 8.5, 6.9]}}, {"equation": "[C₂H₃O₂]* + Mo(PhEt)₂ → [C₂H₃O₂]Mo(PhEt)* + PhEt, where the inhibitor's group is in square brackets", "vibrations": "calculated and estimated", "over_its_transition_state_from_the_bound_molecule": {"log10_prefactor_per_second_at_250_C": 13.0, "arrhenius_activation_energy_eV_at_250_C": {"r²SCAN+rVV10": 1.41, "rev-vdW-DF2": 1.44, "optB88-vdW": 1.36, "HSE06-D3(BJ)": 1.55}, "log10_rate_constant_per_second": {"r²SCAN+rVV10": [-3.7, -0.5, 1.6], "rev-vdW-DF2": [-4.1, -0.9, 1.4], "optB88-vdW": [-3.1, -0.1, 2.0], "HSE06-D3(BJ)": [-5.5, -2.0, 0.4], "spread": [2.4, 1.9, 1.6]}}, "log10_chance_that_a_colliding_molecule_reacts_before_it_leaves": {"r²SCAN+rVV10": [-14.0, -12.4, -11.3], "rev-vdW-DF2": [-15.9, -14.0, -12.6], "optB88-vdW": [-11.0, -9.9, -9.1], "HSE06-D3(BJ)": [-15.9, -13.9, -12.5], "spread": [4.9, 4.1, 3.5]}, "log10_rate_per_site_per_second_if_it_were_the_only_reaction": {"r²SCAN+rVV10": [-9.9, -8.3, -7.2], "rev-vdW-DF2": [-11.8, -9.8, -8.5], "optB88-vdW": [-6.8, -5.8, -5.1], "HSE06-D3(BJ)": [-11.7, -9.8, -8.4], "spread": [5.0, 4.0, 3.4]}}]}}, "on_the_layer_with_one_molecule_missing": {"the_layer_alone": {"room_above_the_roomiest_site_Å": 3.0, "gap_eV": {"r²SCAN+rVV10": 4.68, "HSE06-D3(BJ)": 5.75}, "band_edges_from_the_vacuum_eV": {"r²SCAN+rVV10": {"highest_filled": -5.97, "lowest_empty": -1.29}, "HSE06-D3(BJ)": {"highest_filled": -6.79, "lowest_empty": -1.04}}, "dipole_e_Å": 0.28}, "binding": {"origin": "It was proposed on the full layer, and DFT began from that layer's structures less the missing molecule, since the search here had found nothing as low.", "doubts": ["Some of these results are doubtful; see the notes after them."], "value": {"quantity": "adsorption energy of the whole precursor, which is negative where it binds", "eV": {"r²SCAN+rVV10": -0.84, "HSE06-D3(BJ)": -0.92, "optB88-vdW": -1.1, "rev-vdW-DF2": -0.74}, "agreement": "The slab's 4 methods with dispersion agree on the sign, and span 0.36 eV, or 43% of r²SCAN+rVV10's value."}, "held_by": "no bond or hydrogen bond, going by distances", "shortest_distances_Å": {"its H to an inhibitor's O": 2.28}, "height_of_its_Mo_above_the_undisturbed_layer's_highest_heavy_atom_Å": 1.5, "bader_charge_of_the_bound_molecule_e": 0.02, "notes_on_the_results": {"doubts": ["The bound precursor comes within 2.9 Å of its periodic image, so its energy includes that contact.", "The search met a form of the layer that lies 0.46 eV below the one that it was given, and its energies count from that."]}}, "reactions": [{"sort": "addition of the face's O–H to its PhEt ligand and its Mo", "equation": "O–H* + Mo(PhEt)₂ → O–Mo(PhEt)(PhEt·H)*", "outcome": "DFT converged a saddle.", "doubts": ["Some of these results are doubtful; see the notes after them."], "values": [{"quantity": "energy of the saddle, from the layer and the gas apart", "eV": {"r²SCAN+rVV10": 1.98, "HSE06-D3(BJ)": 2.34, "optB88-vdW": 1.63, "rev-vdW-DF2": 2.17}, "agreement": "The slab's 4 methods with dispersion agree on the sign, and span 0.71 eV, or 36% of r²SCAN+rVV10's value."}, {"quantity": "barrier, from the bound precursor to the saddle", "eV": {"r²SCAN+rVV10": 2.82, "HSE06-D3(BJ)": 3.26, "optB88-vdW": 2.73, "rev-vdW-DF2": 2.91}, "agreement": "The slab's 4 methods with dispersion span 0.53 eV, or 19% of r²SCAN+rVV10's value."}, {"quantity": "that top less the same reaction's on the clean face, each from its own reactants apart, in its own cell and at its own best site, which needn't be the same one", "eV": {"r²SCAN+rVV10": 1.71, "HSE06-D3(BJ)": 1.98, "optB88-vdW": 1.6, "rev-vdW-DF2": 1.7}, "agreement": "The slab's 4 methods with dispersion agree on the sign, and span 0.38 eV, or 22% of r²SCAN+rVV10's value."}, {"quantity": "reaction energy with all the products on the surface, from the layer and the gas apart", "eV": {"r²SCAN+rVV10": 1.31, "HSE06-D3(BJ)": 1.67, "optB88-vdW": 0.97, "rev-vdW-DF2": 1.5}, "agreement": "The slab's 4 methods with dispersion agree on the sign, and span 0.70 eV, or 53% of r²SCAN+rVV10's value."}], "states": [{"state": "the reaction's top", "energy_eV": 1.98, "lengths_Å": {"H99–C144": 1.36, "Mo137–O71": 2.07, "O71–H99": 1.28, "Mo137–C144": 3.25}, "height_of_its_Mo_above_the_undisturbed_layer's_highest_heavy_atom_Å": -0.4, "other_changes_among_the_surface's_own_bonds": "Al87–O126 formed, and Al63–O105 and O71–Al87 parted", "bonded_neighbours_Å": {"O71": "Al88 1.74, Mo137 2.07", "H99": "C144 1.36", "Mo137": "O71 2.07, 9 C at 2.19 to 2.61", "C144": "H154 1.09, H99 1.36, C143 1.44, C145 1.45"}, "bader_charges_e": {"O71": -1.39, "H99": 0.37, "Mo137": 1.37, "C144": -0.12}, "gap_eV": {"r²SCAN+rVV10": 1.41, "HSE06-D3(BJ)": 2.28}, "dipole_e_Å": -0.06}, {"state": "the products on the surface", "energy_eV": 1.31, "lengths_Å": {"H99–C144": 1.1, "Mo137–O71": 2.07, "O71–H99": 3.05, "Mo137–C144": 3.26}, "height_of_its_Mo_above_the_undisturbed_layer's_highest_heavy_atom_Å": -0.6, "other_changes_among_the_surface's_own_bonds": "Al87–O126 formed, and Al63–O105 and O71–Al87 parted", "bonded_neighbours_Å": {"O71": "Al88 1.69, Mo137 2.07", "H99": "C144 1.10", "Mo137": "O71 2.07, O119 2.22, 9 C at 2.22 to 2.36", "C144": "H99 1.10, H154 1.10, C145 1.49, C143 1.50"}, "bader_charges_e": {"O71": -1.46, "H99": 0.01, "Mo137": 1.61, "C144": 0.07}, "gap_eV": {"r²SCAN+rVV10": 1.97, "HSE06-D3(BJ)": 2.72}, "dipole_e_Å": 0.02}], "notes_on_the_results": {"doubts": ["Its saddle wasn't followed down to the reactants and the products.", "The search met a form of the layer that lies 0.39 eV below the one that it was given, and its energies count from that.", "The search drew one of the face's own O atoms 2.1 Å up, and the energies include that. No barrier to that was calculated.", "The search drew one of the face's own O atoms 2.1 Å up in the products, and the energies include that. No barrier to that was calculated."]}}, {"sort": "an attack at a lone pair of the inhibitor's O", "equation": "[C₂H₃O₂]* + Mo(PhEt)₂ → [C₂H₃O₂]Mo(PhEt)* + PhEt", "outcome": "It was proposed on the full layer, and DFT began from that layer's structures less the missing molecule, since the search here had found nothing as low. DFT converged a saddle.", "doubts": ["Its way in between the inhibitors wasn't followed all the way from the gas, and may have a higher point.", "Some of these results are doubtful; see the notes after them."], "values": [{"quantity": "energy of the saddle, from the layer and the gas apart", "eV": {"r²SCAN+rVV10": 0.84, "HSE06-D3(BJ)": 0.93, "optB88-vdW": 0.5, "rev-vdW-DF2": 0.92}, "agreement": "The slab's 4 methods with dispersion agree on the sign, and span 0.43 eV, or 51% of r²SCAN+rVV10's value."}, {"quantity": "barrier, from the bound precursor to the saddle", "eV": {"r²SCAN+rVV10": 1.68, "HSE06-D3(BJ)": 1.84, "optB88-vdW": 1.61, "rev-vdW-DF2": 1.66}, "agreement": "The slab's 4 methods with dispersion span 0.23 eV, or 14% of r²SCAN+rVV10's value."}, {"quantity": "reaction energy with its last product in the gas, from the layer and the gas apart", "eV": {"r²SCAN+rVV10": 1.15, "HSE06-D3(BJ)": 1.28, "optB88-vdW": 0.9, "rev-vdW-DF2": 1.19}, "agreement": "The slab's 4 methods with dispersion agree on the sign, and span 0.38 eV, or 33% of r²SCAN+rVV10's value."}], "states": [{"state": "the reaction's top", "energy_eV": 0.84, "lengths_Å": {"Mo137–O105": 2.62, "Mo137–C140": 2.31, "Mo137–C141": 2.44, "Mo137–C142": 2.98, "Mo137–C143": 2.95, "Mo137–C144": 2.39, "Mo137–C145": 2.26}, "height_of_its_Mo_above_the_undisturbed_layer's_highest_heavy_atom_Å": 0.5, "bonded_neighbours_Å": {"O105": "C103 1.22", "Mo137": "10 C at 2.20 to 2.44", "C140": "C145 1.41, C141 1.42, C139 1.50, Mo137 2.31", "C141": "H151 1.09, C140 1.42, C142 1.44, Mo137 2.44", "C142": "H152 1.08, C143 1.36, C141 1.44", "C143": "H153 1.08, C142 1.36, C144 1.44", "C144": "H154 1.08, C145 1.42, C143 1.44, Mo137 2.39", "C145": "H155 1.09, C140 1.41, C144 1.42, Mo137 2.26"}, "bader_charges_e": {"O105": -1.26, "Mo137": 1.16, "C140": -0.09, "C141": -0.14, "C142": -0.02, "C143": -0.04, "C144": -0.15, "C145": -0.12}, "gap_eV": {"r²SCAN+rVV10": 1.06, "HSE06-D3(BJ)": 1.75}, "dipole_e_Å": -0.1}, {"state": "the surface without what leaves", "energy_eV": 1.15, "lengths_Å": {"Mo137–O105": 1.94}, "height_of_its_Mo_above_the_undisturbed_layer's_highest_heavy_atom_Å": -1.0, "bonded_neighbours_Å": {"O105": "C103 1.36, Mo137 1.94", "Mo137": "O105 1.94, C103 2.15, C162 2.15, C161 2.18, C158 2.20, C163 2.22, C159 2.24, C160 2.32"}, "bader_charges_e": {"O105": -1.14, "Mo137": 1.29}, "gap_eV": {"r²SCAN+rVV10": 2.17, "HSE06-D3(BJ)": 2.85}, "dipole_e_Å": 0.15}], "positions_Å": {"the reaction's top": "C103 12.14 2.14 17.56; O105 13.02 2.70 18.18; Mo137 12.40 3.80 20.48; C138 15.42 3.60 24.13; C139 14.59 4.28 23.04; C140 13.85 3.27 22.21; C141 14.46 2.63 21.10; C142 14.05 1.32 20.66; C143 12.79 0.92 20.97; C144 11.96 1.81 21.73; C145 12.54 2.84 22.52; H146 14.78 3.03 24.80; H147 16.15 2.92 23.69; H148 15.96 4.34 24.72; H149 15.25 4.86 22.38; H150 13.89 4.98 23.49; H151 15.43 3.00 20.79; H152 14.71 0.73 20.03; H153 12.38 -0.03 20.64; H154 10.93 1.54 21.92; H155 12.02 3.28 23.36; C156 8.46 5.63 22.20; C157 9.45 4.48 22.00; C158 10.58 4.86 21.08; C159 11.68 5.63 21.56; C160 12.77 5.95 20.71; C161 12.69 5.69 19.31; C162 11.50 5.10 18.81; C163 10.48 4.63 19.67; H164 8.08 5.98 21.24; H165 7.61 5.33 22.82; H166 8.95 6.48 22.68; H167 8.94 3.61 21.59; H168 9.85 4.18 22.97; H169 11.78 5.78 22.63; H170 13.64 6.46 21.13; H171 13.47 6.01 18.62; H172 11.45 4.85 17.76; H173 9.63 4.11 19.26"}, "notes_on_the_results": {"doubts": ["Its saddle wasn't followed down to the reactants and the products.", "In the learned potential its products didn't keep the equation's bonds while they lay together on the surface, so only their energy apart is given.", "The search met a form of the layer that lies 0.45 eV below the one that it was given, and its energies count from that."]}}], "not_searched": ["The clean face's reaction Mo(PhEt)₂ → Mo(PhEt)* + PhEt wasn't searched here."], "rates": {"celsius": [150, 250, 350], "gas_pressure_Pa": 10, "log10_collisions_with_a_site_per_second": [4.2, 4.1, 4.1], "the_whole_molecule": {"vibrations": "estimated", "entropy_of_adsorption_J_per_mol_K_at_250_C_and_1_bar": -202, "desorption": {"log10_prefactor_per_second_at_250_C": 18.4, "arrhenius_activation_energy_eV_at_250_C": {"r²SCAN+rVV10": 0.73, "rev-vdW-DF2": 0.63, "optB88-vdW": 0.99, "HSE06-D3(BJ)": 0.8}, "log10_rate_constant_per_second": {"r²SCAN+rVV10": [9.8, 11.4, 12.6], "rev-vdW-DF2": [10.9, 12.4, "at once"], "optB88-vdW": [6.6, 8.9, 10.4], "HSE06-D3(BJ)": [8.8, 10.7, 11.9], "spread": [4.3, 3.5, null]}}, "log10_share_of_sites_taken_if_it_did_not_react": {"r²SCAN+rVV10": [-5.6, -7.3, -8.5], "rev-vdW-DF2": [-6.8, -8.3, -9.3], "optB88-vdW": [-2.5, -4.8, -6.3], "HSE06-D3(BJ)": [-4.7, -6.6, -7.8], "spread": [4.3, 3.5, 3.0]}}, "reactions": [{"equation": "O–H* + Mo(PhEt)₂ → O–Mo(PhEt)(PhEt·H)*", "note": "By r²SCAN+rVV10 at 150 °C its product mostly falls back, so its rate rests on the assumed further step, and would be higher if that is quicker.", "vibrations": "estimated", "over_its_transition_state_from_the_bound_molecule": {"log10_prefactor_per_second_at_250_C": 12.0, "log10_rate_constant_per_second": {"r²SCAN+rVV10": [-20.6, -14.4, -10.1], "rev-vdW-DF2": [-21.7, -15.2, -10.9], "optB88-vdW": [-19.5, -13.5, -9.4], "HSE06-D3(BJ)": [-25.8, -18.6, -13.7], "spread": [6.3, 5.1, 4.3]}}, "log10_rate_per_site_per_second_if_it_were_the_only_reaction": {"r²SCAN+rVV10": [-33.6, -30.4, -28.1], "rev-vdW-DF2": [-36.0, -32.3, -29.7], "optB88-vdW": [-29.6, -27.1, -25.4], "HSE06-D3(BJ)": [-38.0, -33.9, -31.1], "spread": [8.4, 6.8, 5.7]}}, {"equation": "[C₂H₃O₂]* + Mo(PhEt)₂ → [C₂H₃O₂]Mo(PhEt)* + PhEt, where the inhibitor's group is in square brackets", "vibrations": "calculated and estimated", "over_its_transition_state_from_the_bound_molecule": {"log10_prefactor_per_second_at_250_C": 13.3, "arrhenius_activation_energy_eV_at_250_C": {"r²SCAN+rVV10": 1.66, "rev-vdW-DF2": 1.65, "optB88-vdW": 1.59, "HSE06-D3(BJ)": 1.83}, "log10_rate_constant_per_second": {"r²SCAN+rVV10": [-6.5, -2.8, -0.2], "rev-vdW-DF2": [-6.4, -2.6, -0.1], "optB88-vdW": [-5.7, -2.1, 0.4], "HSE06-D3(BJ)": [-8.5, -4.3, -1.5], "spread": [2.8, 2.2, 1.9]}}, "log10_chance_that_a_colliding_molecule_reacts_before_it_leaves": {"r²SCAN+rVV10": [-16.3, -14.2, -12.7], "rev-vdW-DF2": [-17.3, -15.0, -13.4], "optB88-vdW": [-12.4, -11.0, -10.0], "HSE06-D3(BJ)": [-17.4, -15.0, -13.4], "spread": [5.0, 4.0, 3.4]}, "log10_rate_per_site_per_second_if_it_were_the_only_reaction": {"r²SCAN+rVV10": [-12.2, -10.1, -8.7], "rev-vdW-DF2": [-13.1, -10.9, -9.3], "optB88-vdW": [-8.2, -6.9, -5.9], "HSE06-D3(BJ)": [-13.2, -10.9, -9.4], "spread": [5.0, 4.0, 3.5]}}]}}, "run_times": ["annealing of the layer with the learned potential PET-MAD and D3(BJ), 2 runs (136 to 141 atoms): 583 to 832 s each on 16 vCPUs (AMD EPYC, Intel Xeon).", "search for the precursor's poses on the layer with the learned potential PET-MAD and D3(BJ), 2 runs (173 to 178 atoms): 1,122 to 1,158 s each on 16 vCPUs (AMD EPYC, Intel Xeon).", "search for the precursor's reaction in the layer with the learned potential PET-MAD and D3(BJ), 4 runs (173 to 178 atoms): 4,019 to 4,698 s each on 16 vCPUs (AMD EPYC, Intel Xeon).", "r²SCAN+rVV10 relaxation of a molecule in the DFT code, with the learned potential PET-MAD choosing the steps, 2 runs (37 atoms): 103 to 442 s each on 16 vCPUs (AMD EPYC).", "r²SCAN+rVV10 single point of a molecule in the DFT code, with a search for lower electronic states (37 atoms): 60 s on 16 vCPUs (AMD EPYC).", "r²SCAN+rVV10 relaxation, with the learned potential PET-MAD choosing the steps, 30 runs (136 to 178 atoms): 24 to 559 s each on 16 vCPUs (AMD EPYC, Intel Xeon).", "anneals by molecular dynamics, and relaxations with a learned potential, and not DFT, 10 runs (173 to 178 atoms): 134 to 234 s each on one shared H100.", "r²SCAN+rVV10 single point, with a search for lower electronic states, 21 runs (136 to 178 atoms): 56 to 413 s each on 16 vCPUs (AMD EPYC, Intel Xeon).", "r²SCAN+rVV10 held relaxation, with the learned potential PET-MAD choosing the steps, 3 runs (173 to 178 atoms): 100 to 308 s each on 16 vCPUs (AMD EPYC, Intel Xeon).", "r²SCAN+rVV10 search for a saddle in the DFT code, with the learned potential PET-MAD choosing the steps, 8 runs (173 to 178 atoms): 184 to 618 s each on 16 vCPUs (AMD EPYC, Intel Xeon).", "r²SCAN+rVV10 relaxation of a molecule in the DFT code, with the learned potential PET-MAD choosing the steps (18 atoms): 70 s on 8 vCPUs (AMD EPYC).", "r²SCAN+rVV10 single point of a molecule in the DFT code, with a search for lower electronic states (18 atoms): 105 s on 8 vCPUs (AMD EPYC).", "rev-vdW-DF2 single point, with a search for lower electronic states, 8 runs (136 to 173 atoms): 40 to 163 s each on 16 vCPUs (AMD EPYC, Intel Xeon).", "optB88-vdW single point, with a search for lower electronic states, 8 runs (136 to 173 atoms): 46 to 224 s each on 16 vCPUs (AMD EPYC, Intel Xeon).", "HSE06-D3(BJ) single point, with a search for lower electronic states (141 atoms): 14 s on one H200.", "rev-vdW-DF2 single point of a molecule in the DFT code, with a search for lower electronic states (37 atoms): 53 s on 16 vCPUs (AMD EPYC).", "optB88-vdW single point of a molecule in the DFT code, with a search for lower electronic states (37 atoms): 33 s on 16 vCPUs (AMD EPYC).", "HSE06-D3(BJ) single point of a molecule in the DFT code, with a search for lower electronic states (37 atoms): 13 s on one H200.", "rev-vdW-DF2 single point of a molecule in the DFT code, with a search for lower electronic states (18 atoms): 39 s on 8 vCPUs (Intel Xeon).", "optB88-vdW single point of a molecule in the DFT code, with a search for lower electronic states (18 atoms): 38 s on 8 vCPUs (Intel Xeon).", "HSE06-D3(BJ) single point of a molecule in the DFT code, with a search for lower electronic states (18 atoms): 54 s on 8 vCPUs (Intel Xeon).", "rev-vdW-DF2 single points on 7 structures in the DFT code, with a search for lower electronic states (178 atoms): 385 s on 16 vCPUs (AMD EPYC).", "optB88-vdW single points on 7 structures in the DFT code, with a search for lower electronic states (178 atoms): 380 s on 16 vCPUs (AMD EPYC).", "HSE06-D3(BJ) single points on 7 structures in the DFT code, with a search for lower electronic states (178 atoms): 1,639 s on 16 vCPUs (AMD EPYC).", "r²SCAN+rVV10 force constants by finite differences in the DFT code, 9 runs (37 to 178 atoms): 94 to 2,213 s each on 16 vCPUs (AMD EPYC, Intel Xeon).", "HSE06-D3(BJ) single point, with a search for lower electronic states (136 atoms): 15 s on one H100.", "rev-vdW-DF2 single points on 6 structures in the DFT code, with a search for lower electronic states (173 atoms): 380 s on 16 vCPUs (AMD EPYC).", "optB88-vdW single points on 6 structures in the DFT code, with a search for lower electronic states (173 atoms): 976 s on 16 vCPUs (Intel Xeon).", "HSE06-D3(BJ) single points on 6 structures in the DFT code, with a search for lower electronic states (173 atoms): 1,647 s on 16 vCPUs (AMD EPYC).", "HSE06-D3(BJ) single point, with a search for lower electronic states, 6 runs (136 to 173 atoms): 180 to 1,111 s each on 16 vCPUs (AMD EPYC, Intel Xeon).", "ωB97M-V single point, with a search for lower electronic states (173 atoms): 544 s on 16 vCPUs (AMD EPYC)."]}